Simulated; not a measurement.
{"formula": "Sc6ZnP2", "space_group": "P-62m", "property": "plasma frequency and Fermi velocity", "method": {"name": "r²SCAN", "program": "The DFT code and BoltzTraP2 26.3.1", "known_error": "In our tests on 28 metals, its plasma frequencies missed the measured ones by 13% in the median and were mostly too high, most of all in the magnets Fe and FeSn, at 1.7 and 2.6 times the measured."}, "notes": ["BoltzTraP2 interpolated the bands from 108 irreducible k-points. The sums over the Fermi surface are at 300 K, without spin–orbit coupling. The plasma frequency is Drude's, unscreened. All electrons are taken to have one mean free path λ, which isn't calculated. Correlations that make electrons heavier are left out.", "These are the figures of the magnetic order that is given, and can change much with that order.", "The remaining notes are on the crystal's structure and ground state.", "r²SCAN can give a metal moments that are too large, or that the real one lacks, and can choose the wrong order."], "values": {"plasma_frequency_eV": 1.98, "rms_fermi_velocity_1e5_m_per_s": 2.56, "resistivity_times_mean_free_path_1e-16_ohm_m2": 34.5, "lowest_plasma_frequency_eV": 1.64, "highest_plasma_frequency_eV": 2.54, "resistivity_times_mean_free_path_along_best_axis_1e-16_ohm_m2": 21.6, "resistivity_times_mean_free_path_along_worst_axis_1e-16_ohm_m2": 49.0, "spin_polarisation_of_current_percent": 46}, "structure": {"cell": {"a": 7.203, "c": 3.935}, "sites": [["Sc", "3f", 0.4161, 0, 0], ["Sc", "3g", 0.7431, 0, 0.5], ["Zn", "1a", 0, 0, 0], ["P", "2d", "1/3", "2/3", 0.5]], "relaxed_in": "r²SCAN", "starting_structure": "a calculated one from the Alexandria database"}, "ground_state": {"method": "r²SCAN", "program": "dft", "energy_above_hull_meV_per_atom": 70, "magnetic_order": "ferromagnetic"}, "notes_on_the_results": {"notes": ["The plasma frequency is 1.64 eV in the ab plane and 2.54 along c, with a root mean square of 1.98.", "The resistivity times λ is 49.0 × 10⁻¹⁶ Ω m² in the ab plane and 21.6 along c, with a harmonic mean of 34.5.", "The mean plasma frequency is 1.70 eV for the majority spin and 1.03 eV for the minority spin, which add in squares. In these sums the two spins have 0.35 and 0.10 states per eV and atom, with root-mean-square velocities of 2.47 and 2.86 × 10⁵ m/s. With one relaxation time, the current's spin polarisation is 46%, in favour of the majority spin."]}, "run_times": {"this_property": ["r²SCAN single point with band energies, 3 runs (9 atoms, 637 k-points, spin-polarised): from 16 s (bands at 56 k-points) to 30 s (bands at 108 k-points) on 16 vCPUs, summing to 72 s.", "BoltzTraP2, band interpolation and Boltzmann transport, 2 runs (9 atoms, 13 bands): 4 s (108 irreducible k-points) and 5 s (56 irreducible k-points) on 4 vCPUs (Intel Xeon).", "Together these used 20 vCPU-minutes."]}}